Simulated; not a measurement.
{"formula": "SrNi2AsP", "space_group": "I4mm", "property": "plasma frequency and Fermi velocity", "method": {"name": "r²SCAN", "program": "The DFT code and BoltzTraP2 26.3.1", "known_error": "In our tests on 28 metals, its plasma frequencies missed the measured ones by 13% in the median and were mostly too high, most of all in the magnets Fe and FeSn, at 1.7 and 2.6 times the measured."}, "notes": ["BoltzTraP2 interpolated the bands from 210 irreducible k-points. The sums over the Fermi surface are at 300 K, without spin–orbit coupling. The plasma frequency is Drude's, unscreened. All electrons are taken to have one mean free path λ, which isn't calculated. Correlations that make electrons heavier are left out."], "structure": {"cell": {"a": 3.969, "c": 11.128}, "sites": [["Sr", "2a", 0, 0, 0], ["Ni", "4b", 0, 0.5, 0.241], ["As", "2a", 0, 0, 0.3531], ["P", "2a", 0, 0, 0.6506]], "relaxed_in": "r²SCAN", "starting_structure": "a calculated one from the Open Quantum Materials Database"}, "values": {"plasma_frequency_eV": 4.61, "rms_fermi_velocity_1e5_m_per_s": 4.84, "resistivity_times_mean_free_path_1e-16_ohm_m2": 11.5, "lowest_plasma_frequency_eV": 2.9, "highest_plasma_frequency_eV": 5.27, "resistivity_times_mean_free_path_along_best_axis_1e-16_ohm_m2": 8.92, "resistivity_times_mean_free_path_along_worst_axis_1e-16_ohm_m2": 27.1}, "ground_state": {"method": "r²SCAN", "program": "dft", "energy_above_hull_meV_per_atom": 62, "magnetic_order": "none"}, "notes_on_the_results": {"notes": ["The plasma frequency is 5.27 eV in the ab plane and 2.90 along c, with a root mean square of 4.61. On their own k-mesh, these sums have 0.61 states per eV and atom at the Fermi level.", "The resistivity times λ is 8.92 × 10⁻¹⁶ Ω m² in the ab plane and 27.1 along c, with a harmonic mean of 11.5."]}, "run_times": {"this_property": ["r²SCAN single point with band energies, 3 runs (5 atoms, 512 k-points): from 11 s (bands at 89 k-points) to 30 s (bands at 320 k-points) on 4 vCPUs (AMD EPYC), summing to 59 s.", "BoltzTraP2, band interpolation and Boltzmann transport, 2 runs (5 atoms, 4 bands): 5 s (89 irreducible k-points) and 5 s (210 irreducible k-points) on 4 vCPUs (AMD EPYC).", "Together these used 4.6 vCPU-minutes."]}}